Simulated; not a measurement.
{"series": "Core levels after adsorption of the chlorosilanes on AlN(10-10), with one OH on each top Al and one H on each top N", "what_changes": "the number of Cl", "about": "These values are gathered from the members' own records, and the series may have further members that aren't given here. A pair of members is compared in the methods that have both. The methods disagree on it if two put it in opposite orders, each by more than any stated margin, and it's otherwise too close to tell if one is within that margin. Signs are counted likewise. A percentage is null where the mean size is within the margin. Agreement between methods doesn't show that they're right.", "quantities": [{"quantity": "Si 2p3/2 binding energy from the clean face's vacuum level, in eV", "methods_and_checks": ["Plane-wave PAW DFT in VASP 6.6.1, as the difference of total energies with and without a core hole, corrected on a surface for the hole's periodic images. Each functional takes the same structure, which r²SCAN+rVV10 in our DFT code relaxed, mostly from a learned potential's proposal. Each element's binding energies are tied to one measured line, so the functionals' agreement on their size shows little, and it's their changes between members that test them. The runs have a frozen core, and on our test molecules r²SCAN's 2p shifts of Al, Si, P and S were on average 6 to 7% larger than all-electron PySCF's, by up to 0.6 eV, and some metals' were off by as large a share or more. A small shift whose initial- and final-state parts nearly cancel can be off by a larger one. A member with unlike atoms of an element gives the sort that its note names. Unless the quantity names an element, that atom can be of another element from one member to the next, as the one that binds comes first. Outside metals each face has its own zero, its vacuum level, so a change of binding energy between faces includes that of their potentials, and spectra wouldn't show it as it stands. Members can differ in their site and coverage, and their own records have the known errors."], "members": [{"member": "SiH2Cl2", "note": "2p3/2 of Si in SiH2Cl2, bonded to 2 H and 2 Cl, and to O of the surface; its sort is unchecked against measurements", "r²SCAN": 106.89, "HSE06": 106.96, "PBEsol": 106.7}, {"member": "SiCl4", "note": "2p3/2 of Si in SiCl4, bonded to 4 Cl, and to 2 O of the surface; its sort is unchecked against measurements", "r²SCAN": 108.05, "HSE06": 108.15, "PBEsol": 107.76}], "agreement": {"margin": 0.1, "all methods": {"on_each_member's_sign": {"agree": 2, "disagree": 0}, "on_each_pair's_order": {"agree": 1, "disagree": 0}}, "HSE06 against r²SCAN": {"on_each_member's_sign": {"agree": 2, "disagree": 0}, "on_each_pair's_order": {"agree": 1, "disagree": 0}, "mean_difference": 0.085, "mean_absolute_difference_as_percent_of_the_mean_size": 0.1, "mean_absolute_difference_in_changes_between_members_as_percent_of_their_mean_size": 2.6}, "PBEsol against r²SCAN": {"on_each_member's_sign": {"agree": 2, "disagree": 0}, "on_each_pair's_order": {"agree": 1, "disagree": 0}, "mean_difference": -0.24, "mean_absolute_difference_as_percent_of_the_mean_size": 0.2, "mean_absolute_difference_in_changes_between_members_as_percent_of_their_mean_size": 8.6}}}, {"quantity": "shift of the named atom's line from the free molecule's, in eV", "methods_and_checks": ["Plane-wave PAW DFT in VASP 6.6.1, as the difference of total energies with and without a core hole, corrected on a surface for the hole's periodic images. Each functional takes the same structure, which r²SCAN+rVV10 in our DFT code relaxed, mostly from a learned potential's proposal. Each element's binding energies are tied to one measured line, so the functionals' agreement on their size shows little, and it's their changes between members that test them. The runs have a frozen core, and on our test molecules r²SCAN's 2p shifts of Al, Si, P and S were on average 6 to 7% larger than all-electron PySCF's, by up to 0.6 eV, and some metals' were off by as large a share or more. A small shift whose initial- and final-state parts nearly cancel can be off by a larger one. A member with unlike atoms of an element gives the sort that its note names. Unless the quantity names an element, that atom can be of another element from one member to the next, as the one that binds comes first. Outside metals each face has its own zero, its vacuum level, so a change of binding energy between faces includes that of their potentials, and spectra wouldn't show it as it stands. Members can differ in their site and coverage, and their own records have the known errors."], "members": [{"member": "SiH2Cl2", "note": "2p3/2 of Si in SiH2Cl2, bonded to 2 H and 2 Cl, and to O of the surface; counted from free SiH2Cl2's Si bonded to 2 H and 2 Cl; its sort is unchecked against measurements", "r²SCAN": -1.96, "HSE06": -1.93, "PBEsol": -2.04}, {"member": "SiCl4", "note": "2p3/2 of Si in SiCl4, bonded to 4 Cl, and to 2 O of the surface; counted from free SiCl4's Si bonded to 4 Cl; its sort is unchecked against measurements", "r²SCAN": -2.15, "HSE06": -2.13, "PBEsol": -2.22}], "agreement": {"margin": 0.1, "all methods": {"on_each_member's_sign": {"agree": 2, "disagree": 0}, "on_each_pair's_order": {"agree": 1, "disagree": 0}}, "HSE06 against r²SCAN": {"on_each_member's_sign": {"agree": 2, "disagree": 0}, "on_each_pair's_order": {"agree": 1, "disagree": 0}, "mean_difference": 0.025, "mean_absolute_difference_as_percent_of_the_mean_size": 1.2, "mean_absolute_difference_in_changes_between_members_as_percent_of_their_mean_size": 5.3}, "PBEsol against r²SCAN": {"on_each_member's_sign": {"agree": 2, "disagree": 0}, "on_each_pair's_order": {"agree": 1, "disagree": 0}, "mean_difference": -0.075, "mean_absolute_difference_as_percent_of_the_mean_size": 3.6, "mean_absolute_difference_in_changes_between_members_as_percent_of_their_mean_size": 5.3}}}, {"quantity": "Cl 2p3/2 binding energy from the clean face's vacuum level, in eV", "methods_and_checks": ["Plane-wave PAW DFT in VASP 6.6.1, as the difference of total energies with and without a core hole, corrected on a surface for the hole's periodic images. Each functional takes the same structure, which r²SCAN+rVV10 in our DFT code relaxed, mostly from a learned potential's proposal. Each element's binding energies are tied to one measured line, so the functionals' agreement on their size shows little, and it's their changes between members that test them. The runs have a frozen core, and on our test molecules r²SCAN's 2p shifts of Al, Si, P and S were on average 6 to 7% larger than all-electron PySCF's, by up to 0.6 eV, and some metals' were off by as large a share or more. A small shift whose initial- and final-state parts nearly cancel can be off by a larger one. A member with unlike atoms of an element gives the sort that its note names. Unless the quantity names an element, that atom can be of another element from one member to the next, as the one that binds comes first. Outside metals each face has its own zero, its vacuum level, so a change of binding energy between faces includes that of their potentials, and spectra wouldn't show it as it stands. Members can differ in their site and coverage, and their own records have the known errors."], "members": [{"member": "SiH2Cl2", "note": "2p3/2 of Cl in SiH2Cl2, bonded to Si; its sort is unchecked against measurements", "r²SCAN": 203.15, "HSE06": 203.12, "PBEsol": 203.16}, {"member": "SiCl4", "note": "2p3/2 of Cl in SiCl4, bonded to Si; its sort is unchecked against measurements", "r²SCAN": 203.16, "HSE06": 203.15, "PBEsol": 203.17}], "agreement": {"margin": 0.1, "all methods": {"on_each_member's_sign": {"agree": 2, "disagree": 0}, "on_each_pair's_order": {"agree": 0, "disagree": 0, "too_close_to_tell": 1}}, "HSE06 against r²SCAN": {"on_each_member's_sign": {"agree": 2, "disagree": 0}, "on_each_pair's_order": {"agree": 0, "disagree": 0, "too_close_to_tell": 1}, "mean_difference": -0.02, "mean_absolute_difference_as_percent_of_the_mean_size": 0.0, "mean_absolute_difference_in_changes_between_members_as_percent_of_their_mean_size": null}, "PBEsol against r²SCAN": {"on_each_member's_sign": {"agree": 2, "disagree": 0}, "on_each_pair's_order": {"agree": 0, "disagree": 0, "too_close_to_tell": 1}, "mean_difference": 0.01, "mean_absolute_difference_as_percent_of_the_mean_size": 0.0, "mean_absolute_difference_in_changes_between_members_as_percent_of_their_mean_size": null}}}]}